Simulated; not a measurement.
{"formula": "RbCdSnBr5", "space_group": "C2/c", "property": "relaxed structure and formation energy", "method": {"name": "r²SCAN+rVV10", "program": "dft"}, "notes": ["A learned potential took the relaxation's first steps, and DFT finished it. No distortion of lower symmetry was looked for, except any that an order of spins or orbitals brings, so the crystal may be unstable against one.", "The values with spin–orbit coupling rest on a further run, with no atom moved. All the others leave it out.", "The hull is built from a list of measured and predicted phases of these elements, in the same method. Most of those were relaxed by a learned potential and then loosely by DFT, which in a few left the potential's cell as it was.", "A label such as Br1 counts that element's sites, in the structure's order.", "The formation energy is relative to bcc Rb, hcp Cd, grey Sn and solid Br₂.", "Our list of phases has no other structure of this formula, so none was compared.", "The gap of a halide in r²SCAN+rVV10 is typically 25 to 35% too narrow, by our tests."], "values": {"formation_energy_eV_per_atom": -1.157, "energy_above_hull_meV_per_atom": 77, "cohesive_energy_eV_per_atom": 2.79, "band_gap_eV": 2.39, "gap_is_direct": false, "least_direct_gap_eV": 2.55, "density_g_per_cm3": 4.05, "volume_Å3_per_atom": 36.72, "magnetic_order": "none", "formation_energy_with_spin_orbit_eV_per_atom": -1.15, "band_gap_with_spin_orbit_eV": 2.34, "least_direct_gap_with_spin_orbit_eV": 2.5, "dimensions_of_bonding": 3, "is_polar": false, "nearest_neighbours_Å": {"Cd–Br": 2.6, "Sn–Br": 2.86, "Rb–Br": 3.36}, "neighbours": {"Rb": "9 Br (5 at 3.36 to 3.49 and 4 at 3.94 to 4.17 Å)", "Cd": "4 Br (2 at 2.60 and 2 at 2.63 Å) [CdBr₄ tetrahedron, angles 99 to 117°]", "Sn": "6 Br (2 at 2.86, 2 at 3.01 and 2 at 3.03 Å) [SnBr₆ octahedron, angles 80 to 100°]", "Br1": "2 Sn at 2.86 Å (130° apart) and 1 Rb at 3.36 Å", "Br2": "1 Cd at 2.60 Å, 1 Sn at 3.01 Å (Cd–Br–Sn 119°) and 2 Rb at 3.38 and 3.94 Å", "Br3": "1 Cd at 2.63 Å, 1 Sn at 3.03 Å (Cd–Br–Sn 126°) and 2 Rb at 3.49 and 4.17 Å"}, "lowest_mixture_of_other_formulas": [{"formula": "RbSn2Br5", "space_group": "I4/mcm", "share_of_atoms": 0.5, "formation_energy_eV_per_atom": -1.161, "structure_is_from": "the Materials Project"}, {"formula": "RbCdBr3", "space_group": "Pnma", "share_of_atoms": 0.312, "formation_energy_eV_per_atom": -1.463, "structure_is_from": "the Materials Project"}, {"formula": "CdBr2", "space_group": "P6_3mc", "share_of_atoms": 0.188, "formation_energy_eV_per_atom": -1.048, "structure_is_from": "the Materials Project"}], "energy_above_that_mixture_meV_per_atom": 77}, "structure": {"cell": {"a": 9.521, "b": 12.897, "c": 10.382, "beta": 112.81}, "sites": [["Rb", "4e", 0, 0.3539, 0.25], ["Cd", "4e", 0, 0.6834, 0.25], ["Sn", "4a", 0, 0, 0], ["Br", "4e", 0, 0.0934, 0.25], ["Br", "8f", 0.1269, 0.21, 0.6122], ["Br", "8f", 0.18, 0.4333, 0.9559]], "relaxed_in": "r²SCAN+rVV10", "before_relaxation": {"source": "a calculated one from the Alexandria database", "space_group": "C2/c", "cell": {"a": 9.849, "b": 13.186, "c": 10.797, "beta": 113.55}, "sites": [["Rb", "4e", 0, 0.3443, 0.25], ["Cd", "4e", 0, 0.6837, 0.25], ["Sn", "4a", 0, 0, 0], ["Br", "4e", 0, 0.0837, 0.25], ["Br", "8f", 0.1185, 0.2092, 0.6119], ["Br", "8f", 0.1815, 0.4382, 0.9409]]}}, "notes_on_the_results": {"notes": ["Through its 4 Br, Cd shares corners with 4 Sn. Through its 6 Br, Sn shares corners with 4 Cd and 2 Sn (Sn–Br–Sn 130°). That count leaves out Rb.", "No moments survive from a start with parallel spins.", "The band gap is indirect, from the zone-boundary point k = (0, 1, 0) to Γ. The least direct gap lies at Γ. Here k is in the reciprocal axes of the conventional cell."], "on_the_method": {"known_error": "On compounds with a large volume per atom in our tests, it missed measured formation enthalpies by 0.06 eV per atom and volumes by 1.7% on average. Its competing phases and elements may have used any of our builds. Put on one zero, their energies agreed within 0.13 meV per atom in nine of ten, but about one magnetic run in fifty ended in another state."}}, "run_times": {"relaxation_and_ground_state": ["The learned potential PET-MAD, first guess at the structure, which DFT may not use (16 atoms): 9 s on 4 vCPUs (AMD EPYC).", "r²SCAN+rVV10 single point (16 atoms, 18 k-points, spin-polarised): 10 s on 16 vCPUs (Intel Xeon).", "r²SCAN+rVV10 single point (16 atoms, 12 k-points): 22 s on 4 vCPUs (Intel Xeon).", "r²SCAN+rVV10 relaxation, 2 runs (16 atoms): 17 s (18 k-points, 7 steps) and 18 s (84 k-points, 2 steps) on 16 vCPUs (Intel Xeon).", "r²SCAN+rVV10 single point with band energies, 3 runs (16 atoms, 18 k-points): from 14 s (bands at 17 k-points) to 20 s (bands at 37 k-points) on 16 vCPUs (Intel Xeon), summing to 52 s.", "r²SCAN+rVV10+SOC single point with band energies (16 atoms, 12 k-points, bands at 11 k-points): 20 s on 16 vCPUs (Intel Xeon).", "Together these used 33 vCPU-minutes."]}}